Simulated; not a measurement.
{"material": "amorphous SiO₂/largely crystalline HfO₂ with an oxide layer of 75% Th and 25% Mg", "family": "dipole layers between amorphous silica and largely crystalline hafnia", "design": {"dopant": "Th", "codopant": "Mg", "share": 25}, "added_cations_1e14_per_cm2": {"Mg": 1.81, "Th": 5.44}, "method": "Learned potentials made this structure. NEP89 quenched the two films, and PET-MAD relaxed them, and then, with every mass set to 25 u, melted the middle of the stack at 5000 K, held it at 3200 K for 4.5 ps, cooled it to 1400 K in 9 ps and then to 100 K, and relaxed it. r²SCAN at 500 eV (PAW, Γ point, dipole correction) then relaxed it for up to 12 steps, towards 0.12 eV/Å. Atoms tagged 0 stayed where the potentials put them, and those tagged 2 moved as one body. The undoped stacks' and crystalline oxides' values were calculated beforehand in the DFT code, with the same PAW files. A threshold shift is the vacuum step of a blank, which is the same stack with a layer of HfO₂, less this stack's.", "check_against_measurements": "This method missed its check: for six elements, differences between mean shifts were 0.32 V off, where 0.25 was allowed and predicting no change gives 0.44. That supports a large change's direction, and not its size. The other quantities are unchecked. No measured shift was compared for Th.", "limits": "There is no silicon channel, gate metal or fixed charge, and the layer was put at the interface by hand. The potentials have no explicit long-range electrostatics. PET-MAD's energies favour large dipoles more than r²SCAN's do, so it probably exaggerates differences between layers. The slab's free faces can set its gap. The melt's height is fixed by an assumed volume for each oxide, which the added thickness mostly repeats.", "note": "This is one small glass. Its step scatters from glass to glass by 0.6 to 1.2 V, depending on the layer, so only the mean of many is a prediction. A state's shares are as the DFT code divides it among the atoms, and another division would give other shares.", "zero_of_the_shifts": "The blank only adds HfO₂ to HfO₂, which should shift nothing, yet its vacuum step lies 0.26 ± 0.05 V from that of the stack with no layer, for an unknown cause. So the zero of these shifts is unsure by about that much, and those from the blank were mostly more negative than the measured ones.", "threshold_shift_of_all_cells_V": {"mean": -0.426, "standard_error": 0.066, "cells": 126, "mean_from_the_stack_with_no_layer": -0.151}, "r2SCAN": {"vacuum_step_hafnia_less_silica_eV": -0.609, "slab_gap_eV": 4.422, "highest_filled_state_shares": {"O": 0.94, "Si": 0.01, "Hf": 0.01, "Th": 0.03, "Mg": 0.0}, "lowest_empty_state_shares": {"O": 0.41, "Si": 0.0, "Hf": 0.54, "Th": 0.05, "Mg": 0.0}, "threshold_shift_V": -0.398, "largest_force_left_eV_per_angstrom": 0.105, "dopants": {"Mg": {"effective_coordination_number": 3.83, "oxygen_bond_angstrom": 1.992, "share_of_its_oxygens_on_Si": 0.75, "share_of_its_oxygens_on_Hf": 0.25}, "Th": {"effective_coordination_number": 6.66, "oxygen_bond_angstrom": 2.384, "share_of_its_oxygens_on_Si": 0.38, "share_of_its_oxygens_on_Hf": 0.62}}, "Si_O_Si_bridges": 41, "oxygens_on_one_Si": 14, "O_O_bonds": 0}, "structure_from_the_learned_potentials": {"cell_angstrom": [10.5, 10.5, 29.0], "elements": "O Si O Si O O O O O O Si O Si O O O O Si O Si O O O Si O O Si O O O O Si Si Si O O Si O Si O O O O O O O Si Si Si O Si O Si Si O Si O O O O Si O Si Si O O O O O O Si O O Hf O O Hf Hf Hf Hf O Hf O O Hf O Hf Hf Hf Hf O Hf O O O Hf O O Hf Hf O O O O O O O O O O O Hf Hf O O O O O Hf O Hf Hf O Hf Hf O O O Hf O O O O O O O Hf O O O O O O O O Th O Th Th O O Th Mg O Mg Th O O O O O O O O Th O", "tags": "0111001110100100101001000110011000001110001100011101000001111011111110112112122221121222211112211221122221221212112122212112111222211211111212111111111111111111111111", "positions_angstrom": [[3.092, 1.121, 7.56], [9.871, 6.891, 12.019], [5.146, 6.371, 9.859], [5.515, 7.957, 10.338], [2.183, 6.984, 5.769], [3.866, 6.94, 7.81], [1.82, 2.451, 9.361], [10.413, 7.07, 10.494], [4.201, 0.933, 10.97], [9.058, 6.115, 8.478], [3.27, 10.073, 10.743], [5.565, 9.463, 7.402], [1.804, 0.98, 8.526], [0.498, 4.667, 9.577], [3.583, 2.873, 5.746], [0.832, 9.074, 6.408], [8.715, 1.626, 10.48], [8.568, 6.41, 6.968], [2.098, 10.344, 9.626], [7.041, 9.083, 7.964], [3.903, 4.361, 8.043], [9.738, 8.867, 14.645], [1.005, 6.893, 8.081], [4.42, 4.039, 6.529], [9.868, 6.897, 6.079], [5.694, 7.675, 11.9], [5.529, 1.894, 11.104], [9.535, 0.22, 5.4], [8.294, 2.97, 8.029], [6.012, 0.416, 15.881], [4.199, 8.89, 10.143], [8.001, 0.454, 5.932], [0.483, 0.132, 6.134], [3.167, 1.306, 5.955], [6.786, 10.088, 5.194], [8.024, 4.979, 6.345], [1.777, 3.862, 10.212], [6.964, 5.217, 12.621], [8.214, 4.402, 12.033], [7.524, 7.674, 7.21], [7.779, 2.079, 5.754], [0.487, 0.898, 7.581], [6.763, 8.663, 9.523], [3.54, 1.272, 16.643], [7.997, 10.326, 7.462], [5.934, 3.531, 6.736], [3.774, 6.914, 6.165], [7.861, 2.728, 9.589], [8.279, 1.479, 12.074], [2.579, 9.754, 12.151], [7.532, 3.424, 6.678], [7.474, 8.62, 16.222], [3.947, 5.738, 8.916], [5.308, 9.598, 5.805], [4.627, 8.132, 5.454], [0.841, 7.464, 6.557], [4.285, 0.281, 5.388], [6.292, 2.228, 9.689], [8.563, 0.577, 15.498], [8.6, 7.733, 12.349], [9.645, 10.48, 14.443], [4.343, 5.45, 5.701], [0.02, 6.166, 9.174], [7.433, 10.23, 16.278], [7.989, 4.112, 10.438], [3.417, 4.151, 13.972], [9.144, 0.418, 12.937], [2.942, 5.153, 10.103], [0.656, 0.418, 14.821], [1.712, 0.873, 5.323], [4.381, 0.459, 15.481], [6.673, 1.155, 12.035], [3.817, 3.15, 21.799], [6.598, 8.46, 18.509], [0.112, 3.382, 17.888], [9.018, 8.396, 23.753], [1.4, 8.362, 18.444], [10.315, 3.145, 23.382], [2.403, 8.398, 22.281], [5.067, 3.146, 23.383], [6.538, 10.146, 21.991], [6.505, 1.395, 18.733], [1.34, 8.061, 16.196], [9.067, 6.644, 21.796], [9.347, 10.089, 19.583], [9.017, 1.398, 23.753], [10.314, 6.645, 23.381], [10.316, 10.144, 23.382], [7.652, 1.395, 22.278], [3.5, 3.283, 15.894], [5.146, 4.919, 19.672], [3.928, 3.077, 19.673], [8.142, 6.886, 17.993], [9.067, 10.144, 21.796], [3.769, 8.398, 23.757], [1.437, 4.909, 18.336], [2.417, 10.071, 18.221], [3.768, 4.902, 23.757], [2.402, 4.898, 22.282], [4.101, 6.673, 19.739], [0.657, 7.08, 12.988], [0.959, 4.896, 23.804], [3.768, 1.399, 23.756], [9.018, 4.897, 23.754], [1.29, 6.647, 21.992], [2.675, 8.403, 20.159], [9.068, 3.146, 21.795], [6.211, 8.395, 23.801], [10.238, 9.502, 17.726], [6.54, 3.145, 21.993], [5.41, 6.941, 17.894], [5.066, 10.145, 23.382], [9.669, 7.637, 16.361], [5.211, 8.34, 19.996], [6.21, 1.395, 23.804], [4.902, 4.75, 16.333], [1.289, 3.146, 21.994], [1.289, 10.148, 21.993], [7.653, 4.895, 22.278], [10.396, 1.281, 19.335], [2.402, 1.397, 22.282], [9.327, 6.58, 19.688], [7.903, 8.489, 20.055], [7.652, 8.396, 22.278], [3.867, 10.199, 19.715], [0.16, 6.639, 18.025], [7.964, 1.309, 20.167], [3.817, 10.147, 21.798], [5.066, 6.645, 23.382], [6.538, 6.645, 21.991], [3.818, 6.648, 21.797], [2.713, 3.281, 17.971], [4.915, 3.222, 11.796], [0.96, 8.396, 23.805], [4.153, 1.618, 14.349], [2.691, 1.436, 20.123], [9.37, 3.115, 19.563], [7.905, 2.937, 18.173], [2.636, 4.861, 20.081], [0.96, 1.395, 23.806], [5.168, 1.404, 20.172], [6.21, 4.894, 23.804], [5.513, 6.586, 14.346], [10.474, 8.387, 19.971], [5.308, 2.862, 18.092], [4.637, 5.525, 12.579], [9.597, 5.242, 12.294], [6.597, 4.825, 17.955], [1.761, 8.861, 14.042], [9.863, 5.985, 15.364], [5.379, 10.142, 18.308], [3.958, 6.83, 15.98], [7.049, 7.21, 13.239], [10.48, 4.893, 19.862], [3.296, 2.505, 12.786], [1.178, 1.381, 17.248], [2.776, 6.743, 18.212], [2.224, 5.207, 16.221], [3.812, 9.455, 15.206], [7.79, 10.398, 17.93], [1.841, 3.557, 11.803], [1.548, 2.89, 15.462], [7.952, 4.947, 20.02], [2.885, 6.716, 13.959], [1.084, 5.014, 14.248], [8.479, 2.955, 12.753]]}, "structure_after_r2SCAN": {"cell_angstrom": [10.5, 10.5, 29.0], "elements": "O Si O Si O O O O O O Si O Si O O O O Si O Si O O O Si O O Si O O O O Si Si Si O O Si O Si O O O O O O O Si Si Si O Si O Si Si O Si O O O O Si O Si Si O O O O O O Si O O Hf O O Hf Hf Hf Hf O Hf O O Hf O Hf Hf Hf Hf O Hf O O O Hf O O Hf Hf O O O O O O O O O O O Hf Hf O O O O O Hf O Hf Hf O Hf Hf O O O Hf O O O O O O O Hf O O O O O O O O Th O Th Th O O Th Mg O Mg Th O O O O O O O O Th O", "tags": "0111001110100100101001000110011000001110001100011101000001111011111110112112122221121222211112211221122221221212112122212112111222211211111212111111111111111111111111", "positions_angstrom": [[3.092, 1.121, 7.56], [9.812, 6.86, 11.925], [5.167, 6.349, 9.839], [5.538, 7.949, 10.313], [2.183, 6.984, 5.769], [3.866, 6.94, 7.81], [1.826, 2.443, 9.352], [10.425, 7.102, 10.437], [4.232, 0.868, 10.824], [9.058, 6.115, 8.478], [3.292, 10.026, 10.636], [5.565, 9.463, 7.402], [1.804, 0.98, 8.526], [0.484, 4.657, 9.516], [3.583, 2.873, 5.746], [0.832, 9.074, 6.408], [8.748, 1.644, 10.404], [8.568, 6.41, 6.968], [2.089, 10.295, 9.558], [7.041, 9.083, 7.964], [3.903, 4.361, 8.043], [9.746, 8.814, 14.403], [1.005, 6.893, 8.081], [4.42, 4.039, 6.529], [9.868, 6.897, 6.079], [5.709, 7.696, 11.87], [5.536, 1.841, 10.983], [9.535, 0.22, 5.4], [8.294, 2.97, 8.029], [5.986, 0.33, 15.627], [4.194, 8.819, 10.05], [8.001, 0.454, 5.932], [0.483, 0.132, 6.134], [3.167, 1.306, 5.955], [6.786, 10.088, 5.194], [8.024, 4.979, 6.345], [1.75, 3.867, 10.169], [6.977, 5.206, 12.635], [8.172, 4.378, 11.981], [7.524, 7.674, 7.21], [7.779, 2.079, 5.754], [0.487, 0.898, 7.581], [6.784, 8.666, 9.516], [3.494, 1.158, 16.366], [7.997, 10.326, 7.462], [5.934, 3.531, 6.736], [3.774, 6.914, 6.165], [7.833, 2.704, 9.549], [8.292, 1.47, 11.978], [2.601, 9.744, 12.04], [7.532, 3.424, 6.678], [7.455, 8.498, 15.702], [3.947, 5.738, 8.916], [5.308, 9.598, 5.805], [4.627, 8.132, 5.454], [0.841, 7.464, 6.557], [4.285, 0.281, 5.388], [6.297, 2.13, 9.562], [8.533, 0.52, 15.276], [8.53, 7.688, 12.223], [9.65, 10.423, 14.26], [4.343, 5.45, 5.701], [0.018, 6.167, 9.151], [7.395, 10.086, 15.947], [7.856, 4.085, 10.405], [3.477, 4.097, 13.781], [9.2, 0.394, 12.76], [2.918, 5.158, 10.079], [0.647, 0.353, 14.685], [1.712, 0.873, 5.323], [4.358, 0.365, 15.216], [6.688, 1.136, 11.936], [3.751, 3.024, 21.449], [6.503, 8.339, 18.245], [0.052, 3.267, 17.561], [8.951, 8.27, 23.403], [1.331, 8.234, 18.134], [10.248, 3.019, 23.032], [2.337, 8.271, 21.931], [5.0, 3.019, 23.033], [6.472, 10.019, 21.641], [6.426, 1.26, 18.35], [1.337, 7.929, 15.927], [9.0, 6.518, 21.446], [9.276, 9.952, 19.25], [8.951, 1.272, 23.403], [10.248, 6.518, 23.031], [10.249, 10.018, 23.032], [7.585, 1.269, 21.928], [3.506, 3.189, 15.652], [5.089, 4.772, 19.332], [3.88, 2.969, 19.328], [8.072, 6.816, 17.64], [9.0, 10.018, 21.446], [3.702, 8.272, 23.407], [1.366, 4.799, 18.021], [2.335, 9.943, 17.891], [3.702, 4.776, 23.407], [2.336, 4.772, 21.932], [4.053, 6.534, 19.422], [0.604, 7.01, 12.876], [0.892, 4.769, 23.454], [3.702, 1.272, 23.406], [8.952, 4.771, 23.404], [1.223, 6.521, 21.642], [2.623, 8.288, 19.822], [9.002, 3.02, 21.445], [6.145, 8.268, 23.451], [10.146, 9.338, 17.414], [6.473, 3.019, 21.643], [5.349, 6.814, 17.628], [4.999, 10.018, 23.032], [9.581, 7.518, 16.069], [5.164, 8.216, 19.725], [6.144, 1.269, 23.454], [4.851, 4.683, 16.095], [1.222, 3.02, 21.644], [1.223, 10.021, 21.643], [7.586, 4.769, 21.928], [10.309, 1.151, 18.991], [2.335, 1.271, 21.932], [9.262, 6.463, 19.351], [7.846, 8.349, 19.741], [7.585, 8.27, 21.928], [3.778, 10.089, 19.374], [0.094, 6.512, 17.716], [7.873, 1.166, 19.805], [3.751, 10.02, 21.448], [4.999, 6.518, 23.032], [6.472, 6.519, 21.641], [3.751, 6.522, 21.447], [2.642, 3.168, 17.662], [4.904, 3.182, 11.614], [0.894, 8.27, 23.455], [4.181, 1.534, 14.095], [2.614, 1.32, 19.763], [9.297, 2.988, 19.215], [7.837, 2.798, 17.82], [2.577, 4.737, 19.754], [0.894, 1.269, 23.456], [5.103, 1.291, 19.796], [6.144, 4.768, 23.454], [5.492, 6.576, 14.264], [10.416, 8.257, 19.666], [5.241, 2.742, 17.713], [4.683, 5.513, 12.46], [9.577, 5.201, 12.115], [6.552, 4.703, 17.611], [1.73, 8.77, 13.84], [9.774, 5.878, 15.085], [5.275, 9.987, 17.977], [3.875, 6.763, 15.757], [7.041, 7.299, 13.297], [10.41, 4.77, 19.546], [3.293, 2.469, 12.61], [1.144, 1.277, 16.96], [2.702, 6.617, 17.936], [2.165, 5.106, 15.97], [3.802, 9.364, 14.956], [7.696, 10.178, 17.603], [1.769, 3.556, 11.755], [1.572, 2.806, 15.112], [7.883, 4.83, 19.644], [2.893, 6.64, 13.684], [1.068, 4.877, 14.001], [8.476, 2.932, 12.694]]}, "run_times": ["melt and quench of 2 cells with the learned potential PET-MAD, 64 runs (166 atoms): 3,061 to 6,061 s each on 4 vCPUs (AMD EPYC, Intel Xeon).", "r²SCAN relaxation, 127 runs (166 atoms): 162 to 914 s each on 16 vCPUs (AMD EPYC, Intel Xeon).", "HSE06 single point, 4 runs (166 atoms): 492 to 948 s each on 16 vCPUs (AMD EPYC, Intel Xeon)."]}